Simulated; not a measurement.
{"formula": "Y5In6", "space_group": "Immm", "property": "orbital make-up of the electronic states", "method": {"name": "r²SCAN, with Löwdin's projections of the states", "program": "our DFT code", "known_error": "In our tests on 61 crystals, our DFT code and VASP agreed within 0.05 eV on a centre and 1 point on a share nine times in ten, but another choice of orbitals often changes a share by 10 to 60% of itself, and typically moves a centre by 0.1 eV, or by 0.3 for an early metal's d and 0.7 for a metal's p."}, "notes": ["Our DFT code projects the states on free atoms' orbitals, made orthogonal by Löwdin's method, and our own script averages over energy, so counts and shares are approximate.", "A shell's centre is the mean energy of the middle 80% of its filled states, over all its element's atoms, and its marks are the means around their 10% and 90% points. Its count includes its share of the bonds, so a formally empty shell has one too.", "Energies are from the Fermi level, and states are counted down to −17 eV. A shell may have gaps between its marks, so its centre is a mean and needn't be a level. Weight in a distant band can pull a mark far out, and the centre too.", "Densities of states are of both spins, and are converged to about 5%, except beside narrow peaks and in dips. Those at the Fermi level are averaged over about 0.1 eV, so beside a steep edge they take in its tail.", "The rest of the states lies in shells that aren't named, such as most elements' outer s, or in no orbital, as between the atoms. Most metals' empty p shells aren't projected on, so their neighbours' counts and shares take in part of that weight.", "The d shell of Y is wide enough to take in part of the neighbours' states, so its weight in the filled states and at the Fermi level can be too high.", "These states are calculated without spin–orbit coupling, which would split In 5p."], "structure": {"cell": {"a": 5.262, "b": 7.312, "c": 15.73}, "sites": [["Y", "2a", 0, 0, 0], ["Y", "4i", 0, 0, 0.3218], ["Y", "4j", 0.5, 0, 0.1585], ["In", "4h", 0, 0.2107, 0.5], ["In", "8l", 0, 0.2717, 0.1554]], "relaxed_in": "r²SCAN", "starting_structure": "a calculated one from the Alexandria database"}, "values": {"filled_shells": {"Y 4d": {"electrons_per_atom": 2.1, "centre_eV": -1.95, "lower_mark_eV": -5.5, "upper_mark_eV": -0.2}, "In 5s": {"electrons_per_atom": 1.2, "centre_eV": -5.7, "lower_mark_eV": -7.3, "upper_mark_eV": -3.1}, "In 5p": {"electrons_per_atom": 2.1, "centre_eV": -2.1, "lower_mark_eV": -5.5, "upper_mark_eV": -0.6}}, "states_at_the_fermi_level_per_eV_per_atom": 0.63, "mean_states_per_eV_per_atom_in_ranges_from_the_fermi_level": {"−1.5 to 0 eV": 0.61, "−0.3 to 0 eV": 0.61, "0 to 0.3 eV": 0.62, "0 to 1.5 eV": 0.76}, "shares_at_the_fermi_level_percent": {"Y 4d": 73, "In 5p": 21, "In 5s": 3, "the rest": 3}, "states_at_the_fermi_level_per_eV_per_atom_of_its_element": {"Y 4d": 1.01, "In 5s": 0.035, "In 5p": 0.24}}, "ground_state": {"method": "r²SCAN", "program": "our DFT code", "energy_above_hull_meV_per_atom": 100, "magnetic_order": "none"}, "notes_on_the_results": {"notes": ["Within 1.5 eV of the Fermi level the density of states, per eV and atom and averaged over about 0.1 eV, is highest (1.00) at +1.00 eV. Within 1.5 eV of the Fermi level it is lowest (0.49) at −0.65 eV."]}, "run_times": {"this_property": ["Our DFT code, r²SCAN single point with density of states (11 atoms, 7×7×7 k-mesh, 13×13×13 k-mesh for the density of states): 44 s on 16 vCPUs (AMD EPYC)."]}}